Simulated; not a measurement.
{"formula": "BPS4", "space_group": "P222", "property": "relaxed structure and formation energy", "method": {"name": "r²SCAN+rVV10", "program": "dft", "known_error": "On crystals of molecules or chains in our tests, it missed measured formation enthalpies by 0.07 eV per atom and volumes by 3% on average. Its competing phases and elements may have used any of our builds. Put on one zero, their energies agreed within 0.13 meV per atom in nine of ten, but about one magnetic run in fifty ended in another state."}, "notes": ["A learned potential took the relaxation's first steps, and DFT finished it. No distortion of lower symmetry was looked for, except any that an order of spins or orbitals brings, so the crystal may be unstable against one.", "The hull is built from a list of measured and predicted phases of these elements, in the same method. Most of those were relaxed by a learned potential and then loosely by DFT, which in a few left the potential's cell as it was.", "A label such as B1 counts that element's sites, in the structure's order.", "The gap in r²SCAN+rVV10 is typically 20 to 30% too narrow, by our tests."], "structure": {"cell": {"a": 5.27, "b": 5.265, "c": 9.187}, "sites": [["B", "1a", 0, 0, 0], ["B", "1g", 0, 0.5, 0.5], ["P", "1b", 0.5, 0, 0], ["P", "1d", 0, 0, 0.5], ["S", "4u", 0.2042, 0.2667, 0.3871], ["S", "4u", 0.2351, 0.2033, 0.8863]], "relaxed_in": "r²SCAN+rVV10", "before_relaxation": {"source": "a calculated one from the Open Quantum Materials Database", "space_group": "P222", "cell": {"a": 5.292, "b": 5.296, "c": 10.521}, "sites": [["B", "1a", 0, 0, 0], ["B", "1g", 0, 0.5, 0.5], ["P", "1b", 0.5, 0, 0], ["P", "1d", 0, 0, 0.5], ["S", "4u", 0.196, 0.2666, 0.3975], ["S", "4u", 0.2339, 0.193, 0.8961]]}}, "values": {"formation_energy_eV_per_atom": -0.354, "energy_above_hull_meV_per_atom": 12, "cohesive_energy_eV_per_atom": 4.05, "band_gap_eV": 2.57, "gap_is_direct": false, "least_direct_gap_eV": 2.72, "density_g_per_cm3": 2.22, "volume_Å3_per_atom": 21.24, "magnetic_order": "none", "dimensions_of_bonding": 1, "is_polar": false, "nearest_neighbours_Å": {"B–S": 1.93, "P–S": 2.05}, "neighbours": {"B1": "4 S at 1.94 Å", "B2": "4 S at 1.93 Å", "P1": "4 S at 2.05 Å", "P2": "4 S at 2.05 Å", "S1": "1 B at 1.93 Å and 1 P at 2.05 Å (B–S–P 83°)", "S2": "1 B at 1.94 Å and 1 P at 2.05 Å (B–S–P 83°)"}, "lowest_mixture_of_other_formulas": [{"formula": "BPS3", "space_group": "R-3", "share_of_atoms": 0.5, "formation_energy_eV_per_atom": -0.403, "structure_is_from": "our own calculations"}, {"formula": "P2S7", "space_group": "P-1", "share_of_atoms": 0.3, "formation_energy_eV_per_atom": -0.174, "structure_is_from": "the Materials Project"}, {"formula": "BS2", "space_group": "P2_1/c", "share_of_atoms": 0.2, "formation_energy_eV_per_atom": -0.449}], "energy_above_that_mixture_meV_per_atom": -11}, "measured": ["Measured on BPS4 (alloy, Ibam): band gap 3.3 eV (UV-vis-NIR spectroscopy).", "Measured on BPS4 (α, orthorhombic, I222): density 2.12 g/cm³ (calculated from measured lattice parameters, X-ray).", "Measured on BPS4 (α, orthorhombic, I222): density 1.98 g/cm³ (experimental, not X-ray).", "Measured on BPS4 (I222): volume 22.15 Å³/atom (diffraction)."], "notes_on_the_results": {"notes": ["Through its 4 S, each B shares edges with 2 P. Through its 4 S, each P shares edges with 2 B.", "The strongest bonds, judged by their lengths, form chains, and the shortest contact between those is S–S at 3.43 Å.", "The formation energy is relative to α-rhombohedral B, black P (measured enthalpies usually start from red P or else from white P, which lies higher) and orthorhombic S₈.", "The crystal lies 12 meV per atom above another structure of this formula, one from our own calculations in space group P2_1/c, whose strongest bonds, judged by their lengths, form layers. That structure has a formation energy of −0.366 eV per atom and 20.8 Å³ per atom, and is listed with 24 atoms in its primitive cell. On its own mesh of k-points, that structure's gap is 2.7 eV in r²SCAN+rVV10.", "Another structure of this formula, a measured one (COD 7209475) in space group I222, lies 1 meV per atom above the crystal, which counts as a tie, and its volume is about 2% larger.", "No moments survive from a start with parallel spins.", "The band gap is indirect, from the zone-boundary point k = (0, 0.5, 0) to the zone-boundary point k = (0.5, 0.5, 0). The least direct gap lies at the zone-boundary point k = (0, 0.5, 0). Here k is in the reciprocal axes of the conventional cell."]}, "run_times": {"relaxation_and_ground_state": ["The learned potential PET-MAD, first guess at the structure, which DFT may not use (12 atoms): 10 s on 4 vCPUs (AMD EPYC).", "r²SCAN+rVV10 single point (12 atoms, 36 k-points, spin-polarised): 16 s on 4 vCPUs (AMD EPYC).", "r²SCAN+rVV10 relaxation, 2 runs (12 atoms, 36 k-points): 11 s (2 steps) and 19 s (8 steps) on 4 vCPUs (AMD EPYC).", "r²SCAN+rVV10 relaxation (12 atoms, 150 k-points, 2 steps): 8 s on 16 vCPUs (AMD EPYC).", "r²SCAN+rVV10 single point with band energies (12 atoms, 36 k-points, bands at 72 k-points): 10 s on 16 vCPUs (AMD EPYC).", "r²SCAN+rVV10 single point with band energies, 2 runs (12 atoms, 36 k-points): 12 s (bands at 10 k-points) and 13 s (bands at 18 k-points) on 4 vCPUs (AMD EPYC).", "Together these used 10 vCPU-minutes."]}}